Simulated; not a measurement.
{"property": "segregation of a dopant, solute or vacancy to a planar fault", "host": "Ir", "host_structure": "fcc", "fault": "intrinsic stacking fault on (1 1 1)", "guest": "In on a site of Ir", "series": ["Guests on sites of Ir at the intrinsic stacking fault on (1 1 1) in fcc Ir"], "definition": "A segregation energy is that of the cell with the guest at a site, less that with it at the reference, 12.2 Å from the fault's middle. A negative one means that the fault binds the guest.", "method": "r²SCAN, with plane waves and PAW, in a fixed periodic cell of 132 sites, in which the faults lie 24 Å apart and the guest 9.4 Å from its images. The learned potential PET-MAD, which knows no charge, relaxed 15 starts, with the guest or its neighbours pushed off each site. r²SCAN relaxed every atom, from each ideal site, keeping each start's symmetry. The plane waves faded out smoothly about a cutoff of 570 eV, with Gaussian smearing of 0.2 eV, and energies are taken to zero width. It was relaxed on 4×4×1 k-points, and its energy is on 7×7×2. The DFT code's search for lower electronic states ran on each final structure, on the coarser mesh, and included magnetic ones. PBEsol and RPBE repeated the main sites as single points on r²SCAN's structures, at 330 and 330 eV. The structures were scaled by 0.996 for PBEsol and 1.011 for RPBE, which brings the pure host to that functional's own volume. There is no spin–orbit coupling, and no vibration or temperature. Neighbours are listed out to 3.32 Å, or to 1.22 times the nearest one's distance if that is more.", "known_errors": "No segregation energy has been checked directly. The changes that they imply in an intrinsic fault's energy missed their check against four measured alloys of Cu and Ag, with 5 to 10% of solute: all fell, as measured, but the median error was 75% (8 mJ/m²), and the three of Cu fell too far. Wider or longer cells, or denser k-meshes, moved the energies of ten substitutional solutes in nonmagnetic elemental metals by 0.005 eV (5%) on average, and at most by 0.02. Larger cells weren't tried in compounds. A search with three times the starts and no symmetry changed one of 13 cases drawn at random, none of them an interstitial, by over 0.01 eV. That was Ni in TiN, by 0.06, which can leave its site in several directions. A metal's expansion is an estimate, corrected by the finer mesh's stress and a guessed stiffness, and can differ by 0.05 Å from its relaxed structure's.", "segregation_energy_on_the_site_nearest_the_fault's_middle_eV": {"r2SCAN": -0.32, "PBEsol": -0.295, "RPBE": -0.278}, "agreement": "The methods agree on the sign. They span 0.042, or 14% of their mean size.", "sites": [{"height_ang": -1.12, "segregation_energy_eV": {"r2SCAN": -0.32, "PBEsol": -0.295, "RPBE": -0.278}, "r2SCAN": {"without_the_guest": {"stacking": "hexagonal", "neighbours_ang": "9 Ir at 2.718, 3 Ir at 2.741", "bader_charge_e": -0.02}, "neighbours_ang": "9 Ir at 2.766, 3 Ir at 2.777", "move_off_the_site_ang": 0.03, "bader_charge_e": 1.03, "segregation_on_the_coarser_mesh_eV": -0.326}}, {"height_ang": -3.34, "segregation_energy_eV": {"r2SCAN": -0.093, "PBEsol": -0.069, "RPBE": -0.068}, "r2SCAN": {"without_the_guest": {"stacking": "cubic", "neighbours_ang": "6 Ir at 2.715, 6 Ir at 2.719", "bader_charge_e": 0.02}, "neighbours_ang": "6 Ir at 2.755, 6 Ir at 2.772", "move_off_the_site_ang": 0.0, "bader_charge_e": 1.05, "segregation_on_the_coarser_mesh_eV": -0.075}}, {"height_ang": -5.55, "segregation_energy_eV": {"r2SCAN": 0.049}, "r2SCAN": {"without_the_guest": {"stacking": "cubic", "neighbours_ang": "3 Ir at 2.713, 9 Ir at 2.720", "bader_charge_e": 0.0}, "neighbours_ang": "6 Ir at 2.759, 6 Ir at 2.772", "move_off_the_site_ang": 0.01, "bader_charge_e": 1.03, "segregation_on_the_coarser_mesh_eV": 0.055}}, {"height_ang": -10.0, "segregation_energy_eV": {"r2SCAN": -0.01}, "r2SCAN": {"without_the_guest": {"stacking": "cubic", "neighbours_ang": "12 Ir at 2.719", "bader_charge_e": 0.0}, "neighbours_ang": "6 Ir at 2.759, 6 Ir at 2.772", "move_off_the_site_ang": 0.0, "bader_charge_e": 1.03, "segregation_on_the_coarser_mesh_eV": -0.016}}, {"height_ang": -12.22, "role": "the reference", "stands_at_eV": 0.0, "r2SCAN": {"without_the_guest": {"stacking": "cubic", "neighbours_ang": "12 Ir at 2.719", "bader_charge_e": 0.0}, "neighbours_ang": "6 Ir at 2.759, 6 Ir at 2.772", "move_off_the_site_ang": 0.0, "bader_charge_e": 1.03}}], "change_in_the_fault's_energy_for_each_percent_of_those_sites_mJ_per_m2": {"about": "It's an estimate for dilute guests spread at random, with no segregation. One part sums the energies on the 6 atomic planes of Ir nearest the fault, and is uncertain by about 1.5, from the reference alone. The other is from the clean fault's energies in the DFT code under biaxial strains of ±2%, as each per cent changes the lattice by +0.109%, taken as alike along all axes.", "r2SCAN": -20.0, "its_parts": {"from_the_sites": -18.2, "from_the_lattice": -1.8}}, "relaxation_volume_at_the_reference_from_the_cell's_pressure_r2SCAN_ang3": 4.6, "clean_fault_r2SCAN": {"energy_mJ_per_m2": 437, "expansion_along_the_normal_ang": 0.01, "volume_for_each_site_ang3": 14.22}, "perfect_crystal_r2SCAN": {"space_group": "Fm-3m (225)", "unstrained_cell_to_which_the_indices_refer": {"a_ang": 3.845, "b_ang": 3.845, "c_ang": 3.845, "alpha": 90.0, "beta": 90.0, "gamma": 90.0}, "bulk_modulus_at_fixed_shape_and_sites_GPa": 377}, "structures_r2SCAN": {"about": "The atoms are those nearest the guest, in Å from it, with z along the fault's normal.", "cell_ang": [[8.157, -4.709, 0.0], [0.0, 9.419, 0.0], [0.0, 0.0, 24.431]], "at_a_height_of_-1.12_ang": ["In 0.000 0.000 0.000", "Ir 1.375 2.399 -0.027", "Ir 2.765 -0.009 -0.027", "Ir -1.390 -2.390 -0.027", "Ir 1.390 -2.390 -0.027", "Ir -2.765 -0.009 -0.027", "Ir -1.375 2.399 -0.027", "Ir 1.397 0.807 2.250", "Ir 0.000 -1.613 2.250", "Ir -1.397 0.807 2.250", "Ir 1.380 0.797 -2.274", "Ir 0.000 -1.594 -2.274", "Ir -1.380 0.797 -2.274", "Ir -2.710 -1.565 2.221", "Ir 2.710 -1.565 2.221", "Ir 0.000 3.129 2.221", "Ir -2.709 -1.564 -2.240", "Ir 2.709 -1.564 -2.240", "Ir 0.000 3.128 -2.240", "Ir 0.000 0.000 4.424", "Ir 4.074 2.352 -0.026", "Ir 0.000 -4.704 -0.026", "Ir -4.074 2.352 -0.026", "Ir 1.364 -3.924 2.228", "Ir -2.716 3.143 2.228", "Ir 1.358 -3.926 -2.250", "Ir -2.721 3.139 -2.250", "Ir -1.360 -0.785 -4.461", "Ir 0.000 1.570 -4.461", "Ir 1.360 -0.785 -4.461"], "at_the_reference": ["In 0.000 0.000 0.000", "Ir 1.379 2.389 0.000", "Ir 2.759 0.000 0.000", "Ir -1.379 -2.389 0.000", "Ir 1.379 -2.389 0.000", "Ir -2.759 0.000 0.000", "Ir -1.379 2.389 0.000", "Ir 1.382 0.798 -2.266", "Ir -1.382 -0.798 2.266", "Ir 1.382 -0.798 2.266", "Ir 0.000 -1.596 -2.266", "Ir 0.000 1.596 2.266", "Ir -1.382 0.798 -2.266", "Ir 2.711 1.565 2.216", "Ir -2.711 -1.565 -2.216", "Ir 0.000 -3.130 2.216", "Ir 2.711 -1.565 -2.216", "Ir -2.711 1.565 2.216", "Ir 0.000 3.130 -2.216", "Ir 4.078 2.355 0.000", "Ir 0.000 4.709 0.000", "Ir 4.078 -2.355 0.000", "Ir 2.722 -3.140 2.226", "Ir 1.358 -3.927 -2.226", "Ir -1.358 3.927 2.226", "Ir -2.722 3.140 -2.226", "Ir 1.361 0.786 4.450", "Ir -1.361 -0.786 -4.450", "Ir 0.000 -1.571 4.450", "Ir 1.361 -0.786 -4.450"]}, "run_times": ["r²SCAN relaxation of the perfect crystal, in the DFT code (1 atoms): 14 s on 8 vCPUs (AMD EPYC).", "r²SCAN relaxation of a fault, with single points of it and of the perfect crystal, in the DFT code, in which at least one calculation stopped for want of memory (11 atoms): 489 s on 16 vCPUs (AMD EPYC).", "a search of a guest's sites and forms on the learned potential PET-MAD (132 atoms): 78 s on 16 vCPUs (AMD EPYC).", "r²SCAN runs of the wide cell without a guest, in the DFT code, 2 runs (132 atoms): 113 to 470 s each on 16 vCPUs (AMD EPYC).", "r²SCAN relaxation and single point of a guest at one site, in the DFT code, 5 runs (132 atoms): 1,987 to 3,057 s each on 16 vCPUs (AMD EPYC).", "PBEsol search for the perfect crystal's volume, in the DFT code (1 atoms): 5 s on 8 vCPUs (AMD EPYC).", "PBEsol single points on r²SCAN's structures, in the DFT code, 3 runs (132 atoms): 386 to 873 s each on 16 vCPUs (AMD EPYC, Intel Xeon).", "RPBE search for the perfect crystal's volume, in the DFT code (1 atoms): 4 s on 8 vCPUs (AMD EPYC).", "RPBE single points on r²SCAN's structures, in the DFT code, 3 runs (132 atoms): 426 to 711 s each on 16 vCPUs (AMD EPYC, Intel Xeon)."]}